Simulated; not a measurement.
{"molecule": "MoPhF5", "what": "How pentafluoro(phenyl)molybdenum ionises, takes up an electron and breaks into ions, in the gas", "formula": "C6H5F5Mo", "ligands": {"Ph": "phenyl"}, "about": "Each species is calculated as one molecule in vacuum, in its lowest form found. Molecules are chosen to fill series, and some have never been made.", "series": ["The ions of MoF5X, in the gas", "Ions by the loss of X from MoF5X, in the gas", "Ions by the loss of F from MoF5X, in the gas"], "method": {"program": "PySCF 2.15.1, with density fitting. Our own code converges most of its orbitals, by direct minimisation, moves the atoms, and does some of its sums in a faster order.", "structures": "Relaxed in ωB97X-D3(BJ) and def2-TZVP (def2-SVP on C and H past 12 atoms), with core potentials beyond Kr, and with diffuse s and p functions for an anion. Differences of its forces gave the harmonic vibrations. Hirshfeld's charges and spins rest on spherical, spin-restricted Hartree–Fock atoms in their ground configurations, with fractional fillings.", "search": "A neutral's shapes, conformers and spins were searched with the learned potential OrbMol-v2, and then with DFT. Each ion was relaxed in its likely spins, first in def2-SVP, from the neutral's structure, from forms that the potential proposed and, with up to 8 atoms, from stretched and bent ones. It's the lowest form that any start reached, even if its bonds changed. Other isomers weren't searched for, and may lie lower.", "energies": "Differences of single points on those structures, with all electrons and scalar relativity (X2C), in x2c-TZVPPall with diffuse s, p and d functions (on H, x2c-TZVPall with a diffuse s). Each electronic state is the lowest found in ωB97X-D3(BJ), and the other methods start from it. Open shells are unrestricted, and so is a singlet where that was found to lower it. The main method is ωB97M-V, whose VV10 term is added after convergence, and B2GP-PLYP is a double hybrid. Each species has the spin that is lowest in ωB97M-V, unless all three other functionals put another lower. PBE0, and r²SCAN more so, tend to spread a hole or an extra electron too widely, which makes such ions too stable. An anion counts only if it holds its electron, in ωB97M-V and at its own structure, since the energy of one that doesn't depends on the basis.", "shared_terms": "Every method's value includes the same spin–orbit shift, from two-component X2C with Boettger's screening, in a split-valence basis, with 30% exact and 70% non-collinear Slater exchange, whose spin part is scaled where a transition metal's spin would otherwise change. In tests that scaling itself lowered a state by up to 0.14 eV (2% of an ionisation energy), and which states had it isn't recorded. The shift can also miss much of a degenerate level's lowering, which matters most in small radicals of heavy metals. Adiabatic values and thresholds are for 0 K, with the same unscaled zero-point energies. Vertical ones have none. An affinity is positive where the anion lies below the neutral.", "neutrals_whose_search_was_refined_in_PBE0-D3(BJ)_in_dft": ["MoPhF5", "MoF5", "Ph"]}, "checks_against_measurements": ["On 24 measured vertical ionisation energies of transition metals' compounds (d⁰ and d¹⁰ halides and oxides, metallocenes and two carbonyls), ωB97M-V is off by a mean of 0.22 eV (2.3%), which passes the limit of 5% that was set beforehand, as do its trends. It had no case like this one, so this counts as unchecked.", "On 23 measured adiabatic ionisation energies of transition metals' compounds (small oxides, carbonyls, Cp compounds and three monofluorides), ωB97M-V is off by a mean of 0.22 eV (2.9%), which passes the limit of 5% that was set beforehand, as do its trends. It had no case like this one, so this counts as unchecked.", "On 36 measured adiabatic electron affinities of transition metals' compounds (mostly oxides and carbonyls, with only two halides), ωB97M-V is off by a mean of 0.20 eV (9.8%), which passes the limit of 12% that was set beforehand, as do its trends. It had no case like this one, so this counts as unchecked.", "On 14 measured vertical detachment energies (two thirds of them of metal halides' closed-shell anions), ωB97M-V is off by a mean of 0.13 eV (2.7%), but that is too few to judge. It gave no value for 1 more. Its mean signed error is -2.0%, and its largest is 0.22 eV. Its differences between related molecules are 17% off, and 5 of the 5 that are clearly not zero have the right sign. The other methods' mean errors are PBE0-D3(BJ) 11.1% on 14, r²SCAN-D4 15.0% on 14, B2GP-PLYP-D3(BJ) 5.4% on 14, CCSD(T) 1.2% on 14.", "On 16 measured thresholds of dissociative ionisation (of halomethanes, three hydrides and three carbonyls), ωB97M-V is off by a mean of 0.25 eV (2.1%), which passes the limit of 3% that was set beforehand, as do its trends. It had no case like this one, so this counts as unchecked.", "Vertical affinities and the other thresholds have no check of their own."], "check_of_the_search": "120 of these molecules, of up to 25 atoms, were drawn at random and calculated again from other starts, with twice the search. Of 63 main-group ones, 59 kept their ionisation energies and adiabatic affinity within 0.05 eV (about 0.5% of an ionisation energy), and in 1 a value changed by over 0.2 eV or only one search found the ion. Of 57 with a transition metal, 54 kept their ionisation energies and adiabatic affinity within 0.05 eV (about 0.5% of an ionisation energy), and in none a value changed by over 0.2 eV or only one search found the ion.", "check_in_a_second_code": "Psi4 1.11 repeated ωB97M-V's single points for 56 small molecules drawn at random, from its own first guess and with no search for the electronic state. Of 99 adiabatic ionisation energies and affinities, 88 agree within 0.02 eV (about 0.2% of an ionisation energy, or 1% of an affinity), and 9 differ by over 0.1 eV. In 8 of those Psi4's total energies are the higher, as they would be if it stopped in a higher state. The median difference is 0.3 meV. ", "doubts": ["Some of these results are doubtful; see the notes after them."], "ionisation": {"vertical_ionisation_energy": {"eV": {"ωB97M-V": 9.8, "PBE0-D3(BJ)": 9.77, "r²SCAN-D4": 9.67, "B2GP-PLYP-D3(BJ)": 9.89}, "agreement": "They agree on its sign, and span 0.22 eV (2% of ωB97M-V's).", "of_which_eV": {"spin–orbit": 0.0}}, "adiabatic_ionisation_energy": {"the_ion_is": "rearranged", "eV": {"ωB97M-V": 7.89, "PBE0-D3(BJ)": 8.07, "r²SCAN-D4": 8.41, "B2GP-PLYP-D3(BJ)": 8.27}, "agreement": "They agree on its sign, and span 0.52 eV (7% of ωB97M-V's).", "of_which_eV": {"zero-point": 0.0, "spin–orbit": 0.0}}, "the_ion's_relaxation_from_the_neutral's_structure_in_ωB97M-V_eV": -1.9, "the_orbital_that_is_emptied_in_ωB97M-V": {"percent_on": {"C 2p": 97}, "rms_radius_Å": 1.8, "without_that_electron_it_is_a": "doublet"}, "notes": ["MoPhF5⁺ has 1 new C–F contact at a bonding distance (1.45 Å).", "A spectrum is unlikely to show the adiabatic value, since that form is so unlike the neutral, and a barrier may lie between them.", "In the search's def2-SVP, the lowest form with the neutral's bonds is a doublet 1.4 eV higher, which may not be a minimum."]}, "attachment": {"vertical_electron_affinity": {"eV": {"ωB97M-V": 3.37, "PBE0-D3(BJ)": 3.17, "r²SCAN-D4": 2.74, "B2GP-PLYP-D3(BJ)": 3.1}, "agreement": "They agree on its sign, and span 0.63 eV (19% of ωB97M-V's).", "of_which_eV": {"spin–orbit": 0.0}}, "adiabatic_electron_affinity": {"eV": {"ωB97M-V": 3.97, "PBE0-D3(BJ)": 3.71, "r²SCAN-D4": 3.35, "B2GP-PLYP-D3(BJ)": 3.72}, "agreement": "They agree on its sign, and span 0.62 eV (16% of ωB97M-V's).", "of_which_eV": {"zero-point": 0.08, "spin–orbit": 0.01}}, "anion's_vertical_detachment_energy": {"eV": {"ωB97M-V": 4.55, "PBE0-D3(BJ)": 4.24, "r²SCAN-D4": 3.71, "B2GP-PLYP-D3(BJ)": 4.11}, "agreement": "They agree on its sign, and span 0.84 eV (18% of ωB97M-V's).", "of_which_eV": {"spin–orbit": 0.01}}, "the_ion's_relaxation_from_the_neutral's_structure_in_ωB97M-V_eV": -0.51, "the_extra_electron's_orbital_in_the_relaxed_anion_in_ωB97M-V": {"percent_on": {"Mo 4d": 69, "F 2p": 24, "beyond the free atoms' filled and partly filled shells": 6}, "rms_radius_Å": 1.3, "without_that_electron_it_is_a": "singlet"}}, "breaking": {"a_threshold_is": "The least energy that an electron has to bring, for two parts at rest in their lowest forms. An ion can appear later than that, since no barrier or rate of breaking is calculated, and attachment happens only at the molecule's resonances, which aren't calculated either. A negative threshold means that the step gives out energy. To break a bond into neutrals or an ion pair, an electron usually has to excite the molecule first, which can take several eV more than the energy given. Only the breaks that are listed were calculated, and another, such as one within a ligand or the loss of H2 or HX, may need less.", "breaks": [{"parts": [{"species": "MoF5", "name": "molybdenum pentafluoride", "spins": {"MoF5": "doublet", "MoF5⁺": "singlet", "MoF5⁻": "triplet"}, "in_ωB97M-V_eV": {"adiabatic ionisation energy": 10.23, "adiabatic electron affinity": 3.35}}, {"species": "Ph", "name": "phenyl radical", "spins": {"Ph": "doublet", "Ph⁺": "singlet", "Ph⁻": "singlet"}, "in_ωB97M-V_eV": {"adiabatic ionisation energy": 8.08, "adiabatic electron affinity": 1.12}}], "thresholds": [{"bond dissociation energy at 0 K": "MoPhF5 → MoF5 + Ph", "eV": {"ωB97M-V": 1.32, "PBE0-D3(BJ)": 1.4, "r²SCAN-D4": 1.65, "B2GP-PLYP-D3(BJ)": 1.65}, "agreement": "They agree on its sign, and span 0.33 eV (25% of ωB97M-V's).", "of_which_eV": {"zero-point": -0.13, "spin–orbit": -0.01}}, {"dissociative ionisation": "e⁻ + MoPhF5 → MoF5⁺ + Ph + 2 e⁻", "eV": {"ωB97M-V": 11.55, "PBE0-D3(BJ)": 11.47, "r²SCAN-D4": 11.33, "B2GP-PLYP-D3(BJ)": 11.62}, "agreement": "They agree on its sign, and span 0.29 eV (3% of ωB97M-V's).", "of_which_eV": {"zero-point": -0.08, "spin–orbit": 0.0}, "dissociation_energy_of_MoPhF5⁺_into_these_in_ωB97M-V_eV": 3.66}, {"dissociative ionisation": "e⁻ + MoPhF5 → MoF5 + Ph⁺ + 2 e⁻", "eV": {"ωB97M-V": 9.4, "PBE0-D3(BJ)": 9.65, "r²SCAN-D4": 9.89, "B2GP-PLYP-D3(BJ)": 9.82}, "agreement": "They agree on its sign, and span 0.49 eV (5% of ωB97M-V's).", "of_which_eV": {"zero-point": -0.19, "spin–orbit": -0.01}, "dissociation_energy_of_MoPhF5⁺_into_these_in_ωB97M-V_eV": 1.51}, {"dissociative attachment": "e⁻ + MoPhF5 → MoF5⁻ + Ph", "eV": {"ωB97M-V": -2.02, "PBE0-D3(BJ)": -1.77, "r²SCAN-D4": -1.23, "B2GP-PLYP-D3(BJ)": -1.59}, "agreement": "They agree on its sign, and span 0.79 eV (39% of ωB97M-V's).", "of_which_eV": {"zero-point": -0.16, "spin–orbit": 0.0}, "dissociation_energy_of_MoPhF5⁻_into_these_in_ωB97M-V_eV": 1.94}, {"dissociative attachment": "e⁻ + MoPhF5 → MoF5 + Ph⁻", "eV": {"ωB97M-V": 0.2, "PBE0-D3(BJ)": 0.48, "r²SCAN-D4": 0.8, "B2GP-PLYP-D3(BJ)": 0.59}, "agreement": "They agree on its sign, and span 0.60 eV (300% of ωB97M-V's).", "of_which_eV": {"zero-point": -0.2, "spin–orbit": -0.01}, "dissociation_energy_of_MoPhF5⁻_into_these_in_ωB97M-V_eV": 4.17}, {"ion pair": "e⁻ + MoPhF5 → MoF5⁻ + Ph⁺ + e⁻", "eV": {"ωB97M-V": 6.06, "PBE0-D3(BJ)": 6.48, "r²SCAN-D4": 7.01, "B2GP-PLYP-D3(BJ)": 6.57}, "agreement": "They agree on its sign, and span 0.95 eV (16% of ωB97M-V's).", "of_which_eV": {"zero-point": -0.22, "spin–orbit": 0.0}}]}, {"parts": [{"species": "MoPhF4", "name": "tetrafluoro(phenyl)molybdenum", "spins": {"MoPhF4": "doublet", "MoPhF4⁺": "triplet", "MoPhF4⁻": "triplet"}, "in_ωB97M-V_eV": {"adiabatic ionisation energy, to MoPhF4⁺ (rearranged)": 8.57, "adiabatic electron affinity": 2.95}, "notes": ["MoPhF4⁺ has 1 stretched or broken Mo–F bond (3.47 Å), 1 new Mo–C contact at a bonding distance (2.27 Å) and 1 new C–F contact at a bonding distance (1.32 Å).", "In the search's def2-SVP, the lowest form with the neutral's bonds is a singlet 0.4 eV higher, which may not be a minimum."]}, {"species": "F", "name": "fluorine atom", "spins": {"F": "doublet", "F⁺": "triplet", "F⁻": "singlet"}, "in_ωB97M-V_eV": {"adiabatic ionisation energy": 17.43, "adiabatic electron affinity": 3.34}}], "thresholds": [{"bond dissociation energy at 0 K": "MoPhF5 → MoPhF4 + F", "eV": {"ωB97M-V": 2.89, "PBE0-D3(BJ)": 2.92, "r²SCAN-D4": 3.46, "B2GP-PLYP-D3(BJ)": 3.03}, "agreement": "They agree on its sign, and span 0.57 eV (20% of ωB97M-V's).", "of_which_eV": {"zero-point": -0.08, "spin–orbit": -0.01}}, {"dissociative ionisation": "e⁻ + MoPhF5 → MoPhF4⁺ (rearranged) + F + 2 e⁻", "eV": {"ωB97M-V": 11.46, "PBE0-D3(BJ)": 11.49, "r²SCAN-D4": 12.27, "B2GP-PLYP-D3(BJ)": 11.85}, "agreement": "They agree on its sign, and span 0.81 eV (7% of ωB97M-V's).", "of_which_eV": {"zero-point": -0.07, "spin–orbit": -0.01}, "dissociation_energy_of_MoPhF5⁺_into_these_in_ωB97M-V_eV": 3.57}, {"dissociative ionisation": "e⁻ + MoPhF5 → MoPhF4 + F⁺ + 2 e⁻", "eV": {"ωB97M-V": 20.32, "PBE0-D3(BJ)": 20.35, "r²SCAN-D4": 20.98, "B2GP-PLYP-D3(BJ)": 20.4}, "agreement": "They agree on its sign, and span 0.66 eV (3% of ωB97M-V's).", "of_which_eV": {"zero-point": -0.08, "spin–orbit": 0.0}, "dissociation_energy_of_MoPhF5⁺_into_these_in_ωB97M-V_eV": 12.43}, {"dissociative attachment": "e⁻ + MoPhF5 → MoPhF4⁻ + F", "eV": {"ωB97M-V": -0.06, "PBE0-D3(BJ)": 0.15, "r²SCAN-D4": 0.85, "B2GP-PLYP-D3(BJ)": 0.27}, "agreement": "They disagree on its sign, and span 0.91 eV (1517% of ωB97M-V's).", "of_which_eV": {"zero-point": -0.15, "spin–orbit": -0.01}, "dissociation_energy_of_MoPhF5⁻_into_these_in_ωB97M-V_eV": 3.91}, {"dissociative attachment": "e⁻ + MoPhF5 → MoPhF4 + F⁻", "eV": {"ωB97M-V": -0.44, "PBE0-D3(BJ)": -0.3, "r²SCAN-D4": 0.17, "B2GP-PLYP-D3(BJ)": -0.33}, "agreement": "They disagree on its sign, and span 0.61 eV (139% of ωB97M-V's).", "of_which_eV": {"zero-point": -0.08, "spin–orbit": 0.0}, "dissociation_energy_of_MoPhF5⁻_into_these_in_ωB97M-V_eV": 3.52}, {"ion pair": "e⁻ + MoPhF5 → MoPhF4⁺ (rearranged) + F⁻ + e⁻", "eV": {"ωB97M-V": 8.13, "PBE0-D3(BJ)": 8.27, "r²SCAN-D4": 8.99, "B2GP-PLYP-D3(BJ)": 8.49}, "agreement": "They agree on its sign, and span 0.86 eV (11% of ωB97M-V's).", "of_which_eV": {"zero-point": -0.07, "spin–orbit": 0.0}}]}], "notes": ["In ωB97M-V the lowest dissociative ionisation here is e⁻ + MoPhF5 → MoF5 + Ph⁺ + 2 e⁻, at 9.40 eV. It's the lowest in the other methods too.", "In ωB97M-V the lowest dissociative attachment here is e⁻ + MoPhF5 → MoF5⁻ + Ph, at -2.02 eV. It's the lowest in the other methods too."]}, "structures": [{"species": "MoPhF5", "spin": "singlet", "in_ωB97X-D3(BJ)": {"parts": [{"part": "Mo", "count": 1, "Hirshfeld_charge_e": 1.05}, {"part": "Ph", "count": 1, "distances_Å": {"Mo–C": 2.099}, "Hirshfeld_charge_e": 0.0}, {"part": "F", "count": 4, "distances_Å": {"Mo–F": 1.833}, "Hirshfeld_charge_e": -0.22}, {"part": "F", "count": 1, "distances_Å": {"Mo–F": 1.845}, "Hirshfeld_charge_e": -0.21}], "angles_degrees": {"C–Mo–F": [79, 82, 88, 111, 146], "F–Mo–F": [80, 81, 83, 84, 95, 116, 119, 155, 158]}, "zero_point_energy_eV": 2.833, "atoms_Å": "Mo 0.000 0.000 0.000; C 2.215 -2.031 0.196; C 2.994 -3.108 -0.236; C 2.490 -4.006 -1.176; C 1.205 -3.829 -1.699; C 0.426 -2.749 -1.291; C 0.937 -1.845 -0.351; H 2.611 -1.348 0.949; H 3.994 -3.250 0.183; H 3.099 -4.855 -1.501; H 0.806 -4.538 -2.429; H -0.575 -2.608 -1.703; F 1.220 1.368 0.003; F -1.269 0.898 0.982; F 0.689 -0.377 1.665; F -1.505 -0.949 -0.489; F 0.105 0.311 -1.804"}}, {"species": "MoPhF5⁺", "spin": "doublet", "⟨S²⟩_in_ωB97M-V": 0.75, "starts_relaxed": {"by the learned potential": 22, "by DFT": 4}, "in_ωB97X-D3(BJ)": {"parts": [{"part": "Mo", "count": 1, "Hirshfeld_charge_e": 1.18, "Hirshfeld_spin": 0.78}, {"part": "Ph", "count": 1, "distances_Å": {"Mo–C": 3.182}, "Hirshfeld_charge_e": 0.36, "Hirshfeld_spin": 0.0}, {"part": "F", "count": 1, "distances_Å": {"Mo–F": 1.781}, "Hirshfeld_charge_e": -0.12, "Hirshfeld_spin": 0.04}, {"part": "F", "count": 2, "distances_Å": {"Mo–F": 1.787}, "Hirshfeld_charge_e": -0.13, "Hirshfeld_spin": 0.07}, {"part": "F", "count": 1, "distances_Å": {"Mo–F": 1.772}, "Hirshfeld_charge_e": -0.12, "Hirshfeld_spin": 0.0}, {"part": "F", "count": 1, "distances_Å": {"Mo–F": 2.145}, "Hirshfeld_charge_e": -0.03, "Hirshfeld_spin": 0.01}], "angles_degrees": {"C–Mo–F": [22, 73, 77, 103, 158], "F–Mo–F": [82, 84, 95, 97, 98, 108, 120, 128, 178]}, "zero_point_energy_eV": 2.829, "atoms_Å": "Mo 0.000 0.000 0.000; C 1.735 -1.051 -3.361; C 1.981 -2.103 -4.250; C 0.922 -2.857 -4.763; C -0.398 -2.574 -4.404; C -0.682 -1.529 -3.518; C 0.411 -0.832 -3.043; H 2.538 -0.433 -2.954; H 3.010 -2.325 -4.543; H 1.129 -3.674 -5.459; H -1.222 -3.161 -4.818; H -1.703 -1.269 -3.233; F 1.660 -0.627 -0.150; F 0.085 1.784 -0.041; F -0.169 -0.217 1.774; F -1.519 -0.821 -0.398; F 0.137 0.258 -2.125"}}, {"species": "MoPhF5⁻", "spin": "doublet", "⟨S²⟩_in_ωB97M-V": 0.75, "starts_relaxed": {"by the learned potential": 22, "by DFT": 2}, "in_ωB97X-D3(BJ)": {"parts": [{"part": "Mo", "count": 1, "Hirshfeld_charge_e": 0.88, "Hirshfeld_spin": 0.81}, {"part": "Ph", "count": 1, "distances_Å": {"Mo–C": 2.161}, "Hirshfeld_charge_e": -0.41, "Hirshfeld_spin": 0.02}, {"part": "F", "count": 1, "distances_Å": {"Mo–F": 1.844}, "Hirshfeld_charge_e": -0.25, "Hirshfeld_spin": -0.01}, {"part": "F", "count": 1, "distances_Å": {"Mo–F": 1.941}, "Hirshfeld_charge_e": -0.36, "Hirshfeld_spin": 0.05}, {"part": "F", "count": 2, "distances_Å": {"Mo–F": 1.904}, "Hirshfeld_charge_e": -0.3, "Hirshfeld_spin": 0.07}, {"part": "F", "count": 1, "distances_Å": {"Mo–F": 1.855}, "Hirshfeld_charge_e": -0.26, "Hirshfeld_spin": -0.01}], "angles_degrees": {"C–Mo–F": [83, 90, 170], "F–Mo–F": [87, 88, 90, 92, 100, 173, 176]}, "zero_point_energy_eV": 2.756, "atoms_Å": "Mo 0.000 0.000 0.000; C 1.989 -1.870 -1.535; C 2.432 -2.753 -2.526; C 1.567 -3.148 -3.551; C 0.260 -2.653 -3.572; C -0.173 -1.770 -2.576; C 0.679 -1.359 -1.536; H 2.675 -1.568 -0.738; H 3.459 -3.136 -2.499; H 1.911 -3.838 -4.330; H -0.427 -2.955 -4.371; H -1.198 -1.389 -2.603; F -0.570 -1.431 1.013; F -0.503 1.464 1.171; F -1.731 0.041 -0.793; F 0.641 1.293 -1.165; F 1.682 -0.137 0.883"}}], "notes_on_the_results": {"doubts": ["ωB97M-V lies 0.43 eV outside the other functionals' range for e⁻ + MoPhF5 → MoF5⁻ + Ph⁺ + e⁻ (and over 0.3 eV for the anion's vertical detachment energy), so the main value is unsure. In smaller compounds of transition metals where it did so, CCSD(T) usually lay towards the others.", "The methods disagree on the spin of MoPhF4⁺: the singlet is lower in r²SCAN-D4 and B2GP-PLYP-D3(BJ), by up to 0.53 eV. The relaxed MoPhF4⁺ is taken as the triplet in every method."]}, "run_times": ["ωB97X-D3(BJ) relaxations of a neutral species, with its vibrations, and its single points in four functionals and with spin–orbit coupling, and its ions at that structure, its Hartree–Fock orbitals and its dipole in small fields, in PySCF, 2 runs (16 to 17 atoms): 1,028 to 2,212 s each on 16 vCPUs (AMD EPYC, Intel Xeon).", "search over the ions' shapes, conformers and spins, with the learned potential OrbMol-v2, 4 runs (6 to 17 atoms): 24 to 87 s each on 4 vCPUs (AMD EPYC).", "ωB97X-D3(BJ) relaxations of a cation, with its vibrations, and its single points in four functionals and with spin–orbit coupling, in PySCF, 2 runs (16 to 17 atoms): 1,150 to 1,843 s each on 16 vCPUs (AMD EPYC).", "ωB97X-D3(BJ) relaxations of an anion, with its vibrations, and its single points in four functionals and with spin–orbit coupling, in PySCF, 2 runs (16 to 17 atoms): 1,526 to 1,535 s each on 16 vCPUs (AMD EPYC).", "ωB97X-D3(BJ) relaxations of a neutral species, with its vibrations, and its single points in four functionals and with spin–orbit coupling, and its ions at that structure, its Hartree–Fock orbitals and its dipole in small fields, in PySCF, 3 runs (1 to 11 atoms): 14 to 1,164 s each on 4 vCPUs (AMD EPYC).", "ωB97X-D3(BJ) relaxations of a cation, with its vibrations, and its single points in four functionals and with spin–orbit coupling, in PySCF, 3 runs (1 to 11 atoms): 10 to 620 s each on 4 vCPUs (AMD EPYC).", "ωB97X-D3(BJ) relaxations of an anion, with its vibrations, and its single points in four functionals and with spin–orbit coupling, in PySCF, 3 runs (1 to 11 atoms): 13 to 2,392 s each on 4 vCPUs (AMD EPYC, Intel Xeon).", "search over shapes, conformers and spins, with the learned potential OrbMol-v2 (16 atoms): 34 s on 4 vCPUs (AMD EPYC)."]}